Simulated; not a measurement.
{"material": "amorphous SiO₂/largely crystalline HfO₂ with an oxide layer of 75% Dy and 25% Ti", "family": "dipole layers between amorphous silica and largely crystalline hafnia", "design": {"dopant": "Dy", "codopant": "Ti", "share": 25}, "added_cations_1e14_per_cm2": {"Dy": 5.44, "Ti": 1.81}, "method": "Learned potentials made this structure. NEP89 quenched the two films, and PET-MAD relaxed them, and then, with every mass set to 25 u, melted the middle of the stack at 5000 K, held it at 3200 K for 4.5 ps, cooled it to 1400 K in 9 ps and then to 100 K, and relaxed it. r²SCAN in our DFT code at 500 eV (PAW, Γ point, dipole correction) then relaxed it for up to 12 steps, towards 0.12 eV/Å. Atoms tagged 0 stayed where the potentials put them, and those tagged 2 moved as one body. The undoped stacks' and crystalline oxides' values were calculated beforehand in our DFT code, with the same PAW files. A threshold shift is the vacuum step of a blank, which is the same stack with a layer of HfO₂, less this stack's. The learned potential is poor for open 4f shells, so it melted Y in place of Dy, and only the DFT relaxation tells the two apart. There Dy is trivalent, with its 4f electrons held in the core, so their levels are left out of the gap.", "check_against_measurements": "This method missed its check: for six elements, differences between mean shifts were 0.32 V off, where 0.25 was allowed and predicting no change gives 0.44. That supports a large change's direction, and not its size. The other quantities are unchecked. Measured with Dy alone, in other stacks: about −0.25 V from a 1 nm cap, of which an unknown share reached the interface (Van Elshocht et al., Journal of Vacuum Science and Technology B 27, 209, 2009). Measured with Ti alone, in other stacks: about +0.25 V for 1 nm of its oxide (Maeng et al., Applied Physics Letters 96, 082905, 2010).", "limits": "There is no silicon channel, gate metal or fixed charge, and the layer was put at the interface by hand. The potentials have no explicit long-range electrostatics. PET-MAD's energies favour large dipoles more than r²SCAN's do, so it probably exaggerates differences between layers. The slab's free faces can set its gap. The melt's height is fixed by an assumed volume for each oxide, which the added thickness mostly repeats.", "note": "This is one small glass. Its step scatters from glass to glass by 0.6 to 1.2 V, depending on the layer, so only the mean of many is a prediction. A state's shares are as our DFT code divides it among the atoms, and another division would give other shares.", "caution": "Some of these results are doubtful; see the notes after them.", "zero_of_the_shifts": "The blank only adds HfO₂ to HfO₂, which should shift nothing, yet its vacuum step lies 0.26 ± 0.05 V from that of the stack with no layer, for an unknown cause. So the zero of these shifts is unsure by about that much, and those from the blank were mostly more negative than the measured ones. This layer's mean shift is negative from the blank and positive from the stack with no layer, so the calculation doesn't show which way it moves a threshold.", "threshold_shift_of_all_cells_V": {"mean": -0.188, "standard_error": 0.069, "cells": 127, "mean_from_the_stack_with_no_layer": 0.077}, "r2SCAN": {"vacuum_step_hafnia_less_silica_eV": -0.478, "slab_gap_eV": 3.224, "highest_filled_state_shares": {"O": 0.95, "Si": 0.0, "Hf": 0.03, "Dy": 0.01, "Ti": 0.01}, "lowest_empty_state_shares": {"O": 0.2, "Si": 0.0, "Hf": 0.04, "Dy": 0.01, "Ti": 0.75}, "threshold_shift_V": -0.472, "largest_force_left_eV_per_angstrom": 0.258, "dopants": {"Dy": {"effective_coordination_number": 5.66, "oxygen_bond_angstrom": 2.286, "share_of_its_oxygens_on_Si": 0.72, "share_of_its_oxygens_on_Hf": 0.34}, "Ti": {"effective_coordination_number": 4.34, "oxygen_bond_angstrom": 1.852, "share_of_its_oxygens_on_Si": 0.22, "share_of_its_oxygens_on_Hf": 0.67}}, "Si_O_Si_bridges": 38, "oxygens_on_one_Si": 20, "O_O_bonds": 0}, "structure_from_the_learned_potentials": {"cell_angstrom": [10.5, 10.5, 29.0], "elements": "O O O O Si O O Si O O O Si O O Si O O Si O O O O O O O O O O Si O Si O Si O O Si O Si O O O O Si O Si O O Si O O Si Si Si O O Si O O O O O Si Si O Si Si O Si Si Si O O O O O O O O O O Hf Hf Hf Hf Hf O Hf O O Hf Hf O O O O O O O O Hf O O O Hf Hf O Hf O O Hf Hf O Hf O O Hf O O O O O O Hf O O Hf Hf Hf O O Hf Hf Hf O Hf O O O O O O O O O O O O Dy Dy O Dy Dy Dy O O Dy O Ti Ti O O O O O O", "tags": "010000101011000010001100101101100111011101101010101010001111111000110110212121212221211122121222221122121221111222212111122112112111222211111221111111111111111111111", "positions_angstrom": [[1.927, 1.31, 7.609], [7.808, 8.963, 12.197], [3.949, 4.829, 5.838], [0.362, 1.265, 5.488], [1.901, 1.433, 5.976], [4.692, 8.739, 5.354], [6.112, 6.752, 12.01], [2.369, 4.428, 5.968], [9.527, 1.19, 15.28], [0.579, 6.617, 7.412], [8.546, 5.928, 11.868], [4.69, 6.052, 12.536], [9.398, 4.539, 7.189], [5.057, 4.369, 8.039], [8.849, 8.543, 6.034], [2.846, 0.21, 5.462], [0.48, 9.235, 12.226], [0.757, 1.27, 8.726], [10.086, 7.746, 5.313], [2.122, 8.178, 5.833], [9.026, 0.706, 12.298], [9.754, 3.431, 11.606], [7.41, 8.107, 5.401], [7.438, 3.297, 8.414], [5.406, 2.696, 10.008], [5.612, 6.641, 6.648], [4.748, 8.087, 9.66], [2.292, 8.522, 10.54], [5.364, 5.053, 6.608], [8.596, 7.286, 14.193], [5.644, 3.098, 15.288], [6.166, 9.104, 7.472], [8.04, 3.655, 6.937], [1.778, 4.331, 11.214], [0.074, 5.111, 9.558], [8.832, 8.411, 9.24], [9.86, 1.13, 7.921], [0.139, 1.607, 16.419], [3.959, 1.221, 11.459], [0.772, 2.63, 9.532], [2.357, 2.89, 5.415], [8.429, 9.88, 9.839], [7.289, 6.274, 10.942], [6.804, 4.389, 6.127], [0.389, 3.759, 10.583], [1.598, 4.3, 7.424], [4.518, 9.045, 12.187], [5.981, 8.136, 6.164], [6.64, 0.765, 11.311], [1.528, 5.65, 5.213], [5.26, 1.151, 10.548], [9.491, 1.085, 6.334], [6.122, 3.854, 9.18], [8.904, 10.156, 5.882], [3.611, 9.394, 7.66], [0.962, 7.053, 5.895], [4.208, 2.754, 14.554], [10.363, 8.165, 9.901], [7.788, 7.302, 9.793], [0.94, 0.122, 9.822], [6.604, 5.043, 10.158], [7.983, 10.355, 11.384], [3.852, 8.238, 11.02], [8.875, 8.168, 7.608], [4.966, 9.235, 8.551], [0.256, 5.11, 7.927], [6.917, 2.448, 14.51], [9.245, 6.002, 13.365], [3.306, 9.262, 6.061], [0.834, 9.302, 10.692], [5.153, 0.15, 9.288], [8.444, 2.309, 6.114], [2.542, 6.499, 23.724], [2.405, 0.044, 20.125], [2.538, 1.25, 23.727], [2.258, 2.38, 18.986], [6.04, 8.939, 23.783], [10.115, 2.957, 19.75], [4.287, 1.289, 21.773], [6.294, 7.438, 15.694], [9.54, 5.128, 22.253], [4.29, 2.542, 23.357], [0.791, 7.791, 23.355], [0.59, 1.338, 19.705], [7.789, 7.792, 23.355], [1.028, 8.611, 18.255], [0.766, 6.86, 19.673], [5.695, 10.025, 16.37], [7.789, 1.292, 21.772], [0.79, 2.541, 23.356], [9.382, 9.464, 18.249], [2.541, 8.94, 23.787], [7.595, 8.199, 18.025], [0.792, 4.013, 21.967], [0.786, 1.291, 21.771], [2.54, 3.691, 23.785], [9.539, 6.496, 23.725], [7.787, 6.542, 21.77], [9.449, 8.704, 16.279], [4.093, 1.325, 19.653], [6.038, 6.498, 23.725], [9.54, 3.687, 23.778], [3.922, 0.01, 18.167], [2.542, 10.378, 22.258], [5.901, 9.511, 18.304], [6.04, 1.249, 23.727], [6.04, 5.128, 22.254], [4.634, 3.132, 19.029], [8.954, 4.702, 14.242], [7.768, 6.789, 19.63], [6.106, 4.026, 18.059], [7.79, 9.265, 21.967], [6.04, 10.378, 22.257], [9.541, 8.936, 23.778], [6.041, 3.69, 23.782], [9.538, 4.173, 18.372], [4.288, 6.539, 21.768], [1.623, 3.158, 13.788], [9.521, 7.896, 19.612], [0.288, 6.355, 13.058], [6.197, 5.333, 19.91], [4.29, 4.013, 21.968], [4.29, 7.79, 23.355], [2.777, 4.394, 16.368], [7.472, 10.062, 14.507], [7.79, 2.542, 23.356], [7.13, 0.768, 16.03], [8.128, 7.19, 16.247], [4.29, 9.263, 21.968], [2.669, 5.326, 20.131], [2.65, 4.242, 18.422], [4.412, 6.728, 19.682], [9.542, 10.378, 22.255], [0.794, 9.264, 21.968], [2.54, 5.128, 22.255], [7.79, 4.014, 21.966], [5.767, 0.198, 19.958], [6.0, 7.941, 19.855], [8.119, 5.749, 17.741], [9.471, 5.48, 20.083], [9.705, 10.442, 20.083], [9.54, 1.246, 23.728], [0.789, 6.539, 21.77], [4.149, 8.03, 17.956], [3.54, 6.65, 11.479], [4.373, 5.466, 18.08], [5.776, 4.608, 15.931], [1.211, 6.479, 11.24], [3.272, 3.023, 12.286], [5.754, 2.29, 16.718], [9.448, 9.477, 13.866], [8.994, 2.659, 13.484], [4.44, 6.407, 16.076], [2.655, 7.843, 20.021], [0.048, 0.665, 17.75], [6.133, 8.568, 13.623], [7.816, 3.201, 18.25], [2.455, 2.938, 15.285], [2.691, 9.142, 18.71], [10.49, 3.163, 16.848], [0.893, 5.424, 18.258], [1.673, 1.404, 15.904], [4.751, 4.492, 12.498], [4.404, 6.771, 13.941], [7.752, 0.168, 17.839]]}, "structure_after_r2SCAN": {"cell_angstrom": [10.5, 10.5, 29.0], "elements": "O O O O Si O O Si O O O Si O O Si O O Si O O O O O O O O O O Si O Si O Si O O Si O Si O O O O Si O Si O O Si O O Si Si Si O O Si O O O O O Si Si O Si Si O Si Si Si O O O O O O O O O O Hf Hf Hf Hf Hf O Hf O O Hf Hf O O O O O O O O Hf O O O Hf Hf O Hf O O Hf Hf O Hf O O Hf O O O O O O Hf O O Hf Hf Hf O O Hf Hf Hf O Hf O O O O O O O O O O O O Dy Dy O Dy Dy Dy O O Dy O Ti Ti O O O O O O", "tags": "010000101011000010001100101101100111011101101010101010001111111000110110212121212221211122121222221122121221111222212111122112112111222211111221111111111111111111111", "positions_angstrom": [[1.927, 1.31, 7.609], [7.765, 8.798, 12.146], [3.949, 4.829, 5.838], [0.362, 1.265, 5.488], [1.901, 1.433, 5.976], [4.692, 8.739, 5.354], [6.053, 6.701, 11.942], [2.369, 4.428, 5.968], [10.121, 0.351, 14.854], [0.579, 6.617, 7.412], [8.398, 5.542, 11.777], [4.64, 6.002, 12.452], [9.398, 4.539, 7.189], [5.057, 4.369, 8.039], [8.849, 8.543, 6.034], [2.846, 0.21, 5.462], [0.613, 8.964, 12.129], [0.757, 1.27, 8.726], [10.086, 7.746, 5.313], [2.122, 8.178, 5.833], [9.102, 0.484, 12.202], [9.836, 3.297, 11.676], [7.41, 8.107, 5.401], [7.438, 3.297, 8.414], [5.423, 2.661, 10.046], [5.612, 6.641, 6.648], [4.818, 8.143, 9.716], [2.382, 8.564, 10.409], [5.364, 5.053, 6.608], [8.051, 6.948, 13.954], [5.874, 2.561, 14.826], [6.166, 9.104, 7.472], [8.04, 3.655, 6.937], [1.71, 4.413, 11.294], [0.057, 5.084, 9.561], [8.848, 8.352, 9.232], [9.86, 1.13, 7.921], [0.564, 0.645, 16.129], [3.902, 1.032, 11.234], [0.862, 2.631, 9.562], [2.357, 2.89, 5.415], [8.383, 9.79, 9.811], [7.222, 6.198, 10.901], [6.804, 4.389, 6.127], [0.388, 3.752, 10.608], [1.598, 4.3, 7.424], [4.539, 8.951, 12.303], [5.981, 8.136, 6.164], [6.626, 0.648, 11.304], [1.528, 5.65, 5.213], [5.296, 1.069, 10.482], [9.491, 1.085, 6.334], [6.098, 3.814, 9.164], [8.904, 10.156, 5.882], [3.611, 9.394, 7.66], [0.962, 7.053, 5.895], [4.52, 2.3, 13.923], [10.416, 8.145, 9.808], [7.888, 7.181, 9.797], [0.908, 0.135, 9.832], [6.471, 5.063, 10.07], [7.952, 10.206, 11.378], [3.879, 8.264, 11.06], [8.875, 8.168, 7.608], [4.966, 9.235, 8.551], [0.256, 5.11, 7.927], [7.309, 2.046, 14.312], [9.014, 5.801, 13.26], [3.306, 9.262, 6.061], [0.906, 9.263, 10.604], [5.256, 0.193, 9.143], [8.444, 2.309, 6.114], [2.602, 5.354, 23.37], [2.457, -1.044, 19.787], [2.598, 0.105, 23.373], [2.313, 1.376, 18.791], [6.1, 7.794, 23.428], [9.913, 1.78, 19.336], [4.347, 0.144, 21.418], [6.235, 6.816, 15.852], [9.601, 3.983, 21.898], [4.35, 1.397, 23.002], [0.852, 6.646, 23.0], [0.624, 0.312, 19.378], [7.849, 6.647, 23.0], [1.099, 7.468, 17.899], [0.849, 5.76, 19.341], [5.755, 9.418, 16.053], [7.85, 0.147, 21.418], [0.851, 1.396, 23.001], [9.522, 8.369, 17.921], [2.601, 7.794, 23.432], [7.781, 7.174, 17.808], [0.852, 2.868, 21.612], [0.846, 0.145, 21.416], [2.601, 2.546, 23.43], [9.599, 5.351, 23.37], [7.848, 5.396, 21.415], [9.534, 7.566, 15.987], [4.158, 0.228, 19.275], [6.099, 5.353, 23.37], [9.601, 2.542, 23.423], [3.893, -1.047, 17.777], [2.603, 9.233, 21.903], [6.004, 8.411, 17.816], [6.1, 0.104, 23.373], [6.1, 3.983, 21.899], [4.778, 2.004, 18.619], [8.948, 4.636, 14.389], [7.849, 5.73, 19.334], [6.161, 3.12, 17.699], [7.85, 8.12, 21.612], [6.1, 9.233, 21.902], [9.601, 7.791, 23.424], [6.101, 2.545, 23.427], [9.558, 3.102, 18.0], [4.348, 5.394, 21.413], [1.774, 2.422, 13.541], [9.633, 6.796, 19.334], [-0.043, 6.497, 13.022], [6.259, 4.204, 19.59], [4.35, 2.867, 21.613], [4.35, 6.645, 23.0], [2.914, 3.479, 15.996], [7.702, 9.774, 14.505], [7.851, 1.397, 23.001], [7.219, 0.283, 16.081], [8.105, 6.17, 15.935], [4.35, 8.118, 21.614], [2.71, 4.224, 19.762], [2.691, 3.173, 18.056], [4.456, 5.667, 19.365], [9.602, 9.232, 21.9], [0.854, 8.119, 21.614], [2.601, 3.982, 21.9], [7.85, 2.869, 21.611], [5.796, -0.965, 19.514], [6.057, 6.814, 19.475], [8.045, 4.644, 17.509], [9.532, 4.344, 19.729], [9.826, 9.346, 19.725], [9.601, 0.1, 23.373], [0.849, 5.394, 21.416], [4.17, 6.991, 17.642], [3.474, 6.674, 11.462], [4.415, 4.415, 17.761], [5.967, 4.012, 15.599], [1.157, 6.566, 11.292], [3.281, 2.906, 11.96], [5.576, 1.64, 16.162], [9.504, 8.915, 13.71], [9.418, 2.187, 13.508], [4.428, 5.621, 15.845], [2.708, 6.765, 19.711], [0.321, -0.404, 17.371], [6.137, 8.352, 13.861], [7.851, 2.047, 17.376], [2.858, 2.072, 14.874], [2.723, 8.094, 18.393], [10.72, 2.161, 16.617], [0.922, 4.318, 17.922], [2.154, 0.625, 15.734], [4.659, 4.446, 12.354], [4.379, 6.606, 13.911], [7.878, -0.88, 17.553]]}, "notes_on_the_results": {"known_limit": "Where our DFT code holds a lanthanide's 4f shell in the core, it uses pslibrary's PAW files with an added f projector. That projector was set by agreement with VASP, so a repeat in VASP isn't wholly independent. "}, "run_times": ["melt and quench of 2 cells with the learned potential PET-MAD, 64 runs (165 atoms): 1,990 to 5,839 s each on 4 vCPUs (AMD EPYC, Intel Xeon).", "r²SCAN relaxation in our DFT code, 128 runs (165 atoms): 114 to 1,464 s each on 16 vCPUs (AMD EPYC, Intel Xeon).", "HSE06 single point in our DFT code, 4 runs (165 atoms): 517 to 882 s each on 16 vCPUs (AMD EPYC)."]}